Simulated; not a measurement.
{"material": "amorphous SiO₂/largely crystalline HfO₂ with an oxide layer of 50% Ba and 50% Sr", "family": "dipole layers between amorphous silica and largely crystalline hafnia", "design": {"dopant": "Ba", "codopant": "Sr", "share": 50}, "added_cations_1e14_per_cm2": {"Ba": 3.63, "Sr": 3.63}, "method": "Learned potentials made this structure. NEP89 quenched the two films, and PET-MAD relaxed them, and then, with every mass set to 25 u, melted the middle of the stack at 5000 K, held it at 3200 K for 4.5 ps, cooled it to 1400 K in 9 ps and then to 100 K, and relaxed it. r²SCAN at 500 eV (PAW, Γ point, dipole correction) then relaxed it for up to 12 steps, towards 0.12 eV/Å. Atoms tagged 0 stayed where the potentials put them, and those tagged 2 moved as one body. The undoped stacks' and crystalline oxides' values were calculated beforehand in the DFT code, with the same PAW files. A threshold shift is the vacuum step of a blank, which is the same stack with a layer of HfO₂, less this stack's.", "check_against_measurements": "This method missed its check: for six elements, differences between mean shifts were 0.32 V off, where 0.25 was allowed and predicting no change gives 0.44. That supports a large change's direction, and not its size. The other quantities are unchecked. No measured shift was compared for Ba. Measured with Sr alone, in other stacks: the most negative of five caps of unknown dose (Kirsch et al., Applied Physics Letters, 2008), whose shifts were 0.25 to 0.6 V in size (Sivasubramani et al., VLSI Symposium 2007).", "limits": "There is no silicon channel, gate metal or fixed charge, and the layer was put at the interface by hand. The potentials have no explicit long-range electrostatics. PET-MAD's energies favour large dipoles more than r²SCAN's do, so it probably exaggerates differences between layers. The slab's free faces can set its gap. The melt's height is fixed by an assumed volume for each oxide, which the added thickness mostly repeats.", "note": "This is one small glass. Its step scatters from glass to glass by 0.6 to 1.2 V, depending on the layer, so only the mean of many is a prediction. A state's shares are as the DFT code divides it among the atoms, and another division would give other shares.", "zero_of_the_shifts": "The blank only adds HfO₂ to HfO₂, which should shift nothing, yet its vacuum step lies 0.26 ± 0.05 V from that of the stack with no layer, for an unknown cause. So the zero of these shifts is unsure by about that much, and those from the blank were mostly more negative than the measured ones.", "threshold_shift_of_all_cells_V": {"mean": -1.174, "standard_error": 0.09, "cells": 127, "mean_from_the_stack_with_no_layer": -0.912}, "r2SCAN": {"vacuum_step_hafnia_less_silica_eV": -0.554, "slab_gap_eV": 3.085, "highest_filled_state_shares": {"Si": 0.0, "O": 0.85, "Hf": 0.0, "Ba": 0.12, "Sr": 0.03}, "lowest_empty_state_shares": {"Si": 0.05, "O": 0.58, "Hf": 0.09, "Ba": 0.12, "Sr": 0.16}, "threshold_shift_V": -0.713, "largest_force_left_eV_per_angstrom": 0.088, "dopants": {"Ba": {"effective_coordination_number": 4.91, "oxygen_bond_angstrom": 2.643, "share_of_its_oxygens_on_Si": 0.35, "share_of_its_oxygens_on_Hf": 0.59}, "Sr": {"effective_coordination_number": 4.23, "oxygen_bond_angstrom": 2.439, "share_of_its_oxygens_on_Si": 0.43, "share_of_its_oxygens_on_Hf": 0.5}}, "Si_O_Si_bridges": 47, "oxygens_on_one_Si": 4, "O_O_bonds": 0}, "structure_from_the_learned_potentials": {"cell_angstrom": [10.5, 10.5, 29.0], "elements": "Si O Si O O O O O O Si O O Si O O O Si O O O Si O O O Si O O O O O Si O Si Si Si Si Si Si O O O O O Si Si O O O Si O O Si O Si Si O O Si O Si O O O O Si O O O O O Si O O O O Hf O O O O Hf O O Hf O Hf Hf O O O O O Hf O Hf O Hf O Hf Hf Hf O Hf O Hf O Hf O Hf O O Hf O O Hf O Hf O O O O O O Hf Hf Hf Hf O O O O Hf O O O O O O O O O Hf O O O O Ba Sr Ba Sr O O Sr Sr O Ba O Ba O O", "tags": "1101011001111011100000001111101011110001110010010010100110011011100100011222211212221212111121121112121222112221121122111211122112222222111122121111111111111111", "positions_angstrom": [[7.682, 1.91, 12.04], [2.348, 4.756, 12.163], [9.562, 9.841, 6.454], [10.251, 7.106, 11.59], [8.583, 8.67, 5.846], [8.275, 3.235, 12.772], [8.934, 0.907, 12.671], [3.155, 3.699, 8.009], [9.185, 4.072, 5.749], [3.721, 5.263, 11.436], [2.15, 0.413, 10.006], [10.441, 9.705, 11.948], [7.5, 8.36, 9.698], [2.905, 9.26, 7.742], [3.595, 8.684, 10.144], [5.718, 3.264, 9.756], [2.42, 9.426, 9.322], [1.441, 1.63, 7.444], [7.373, 2.01, 5.928], [2.531, 6.176, 7.459], [7.741, 3.559, 6.38], [5.068, 5.57, 7.738], [2.299, 7.861, 5.518], [6.284, 1.317, 8.2], [0.703, 8.43, 11.358], [1.154, 2.851, 9.714], [8.634, 9.419, 10.24], [4.15, 6.744, 11.985], [7.065, 0.048, 11.863], [8.574, 0.166, 7.471], [5.65, 10.095, 11.197], [7.752, 3.458, 8.036], [3.63, 8.232, 11.697], [6.958, 2.512, 9.106], [5.013, 2.613, 11.091], [1.953, 3.467, 13.174], [7.122, 0.737, 6.944], [2.515, 6.272, 5.841], [0.587, 4.054, 7.464], [4.704, 9.298, 12.363], [4.89, 4.25, 11.815], [3.41, 5.525, 9.862], [2.121, 0.061, 5.54], [1.067, 1.28, 5.876], [8.627, 7.153, 12.071], [4.037, 5.784, 5.364], [10.129, 0.573, 5.541], [1.095, 8.574, 9.777], [3.575, 5.255, 8.293], [0.416, 9.106, 6.966], [6.06, 2.221, 12.338], [7.108, 8.424, 6.545], [8.418, 5.956, 13.064], [5.492, 5.781, 6.178], [1.964, 9.177, 6.415], [3.399, 2.637, 10.856], [4.975, 0.898, 10.613], [1.657, 3.068, 8.181], [7.347, 8.009, 8.104], [2.021, 1.869, 10.722], [7.82, 7.03, 10.627], [6.373, 9.893, 6.385], [2.096, 8.32, 12.245], [1.364, 2.173, 12.197], [8.761, 9.936, 11.861], [0.985, 2.749, 5.166], [1.237, 5.369, 5.293], [7.947, 2.109, 10.366], [6.233, 7.219, 5.912], [6.572, 4.59, 5.852], [0.334, 4.105, 5.864], [6.068, 8.961, 10.121], [5.863, 9.384, 18.102], [2.326, 8.195, 22.013], [0.563, 3.261, 23.828], [4.075, 7.081, 22.3], [5.82, 5.675, 21.814], [9.21, 1.927, 18.207], [4.107, 1.626, 20.202], [7.579, 0.454, 23.765], [5.873, 0.219, 19.647], [4.071, 3.265, 23.826], [0.569, 0.452, 23.771], [4.068, 1.83, 22.302], [0.452, 4.256, 19.51], [0.575, 7.078, 22.306], [9.365, 5.483, 19.76], [7.567, 3.264, 23.824], [7.747, 4.374, 19.372], [0.459, 7.856, 16.243], [7.621, 9.626, 19.844], [0.604, 6.833, 20.138], [9.317, 4.414, 23.401], [2.629, 1.521, 18.059], [5.79, 5.551, 19.644], [2.313, 0.418, 21.816], [9.191, 0.487, 19.661], [0.036, 4.075, 16.612], [7.336, 2.903, 18.023], [2.317, 4.413, 23.401], [2.458, 0.339, 19.711], [5.819, 2.946, 22.006], [0.583, 7.896, 18.202], [4.067, 5.705, 23.768], [0.565, 1.828, 22.299], [4.081, 8.513, 23.828], [7.51, 8.142, 18.383], [9.27, 6.728, 18.205], [5.82, 4.415, 23.395], [7.574, 8.514, 23.826], [5.825, 8.198, 22.005], [4.074, 8.224, 18.346], [5.614, 4.171, 18.069], [9.318, 5.674, 21.82], [2.294, 5.4, 19.638], [0.555, 1.299, 16.253], [9.328, 9.666, 23.397], [9.328, 8.196, 22.013], [4.833, 6.064, 15.005], [1.986, 9.29, 18.592], [7.809, 8.257, 16.397], [0.58, 8.511, 23.834], [3.058, 2.993, 14.216], [4.107, 2.949, 18.624], [0.679, 2.736, 17.78], [7.57, 1.83, 22.295], [5.828, 9.663, 23.396], [7.528, 6.818, 20.17], [0.603, 1.258, 20.058], [5.822, 0.421, 21.814], [7.566, 5.706, 23.773], [7.575, 7.081, 22.3], [4.071, 0.454, 23.77], [2.316, 2.942, 22.016], [9.323, 0.421, 21.81], [2.311, 5.67, 21.818], [5.723, 1.61, 18.099], [4.036, 4.325, 20.073], [4.071, 6.824, 20.121], [4.126, 9.627, 19.875], [0.569, 5.703, 23.778], [2.326, 9.664, 23.402], [7.494, 1.638, 20.128], [9.317, 2.948, 22.008], [3.792, 8.688, 16.447], [0.593, 4.109, 13.761], [5.898, 4.047, 14.266], [5.703, 8.108, 15.102], [9.116, 5.97, 15.644], [9.594, 9.768, 15.897], [5.802, 6.916, 18.171], [2.376, 6.743, 18.131], [9.588, 2.606, 14.767], [9.941, 4.386, 11.571], [2.514, 4.039, 17.985], [2.843, 0.506, 15.659], [7.673, 3.32, 16.168], [2.541, 5.815, 15.651], [8.341, 8.595, 12.804], [9.676, 9.454, 18.366]]}, "structure_after_r2SCAN": {"cell_angstrom": [10.5, 10.5, 29.0], "elements": "Si O Si O O O O O O Si O O Si O O O Si O O O Si O O O Si O O O O O Si O Si Si Si Si Si Si O O O O O Si Si O O O Si O O Si O Si Si O O Si O Si O O O O Si O O O O O Si O O O O Hf O O O O Hf O O Hf O Hf Hf O O O O O Hf O Hf O Hf O Hf Hf Hf O Hf O Hf O Hf O Hf O O Hf O O Hf O Hf O O O O O O Hf Hf Hf Hf O O O O Hf O O O O O O O O O Hf O O O O Ba Sr Ba Sr O O Sr Sr O Ba O Ba O O", "tags": "1101011001111011100000001111101011110001110010010010100110011011100100011222211212221212111121121112121222112221121122111211122112222222111122121111111111111111", "positions_angstrom": [[7.628, 1.862, 12.016], [2.352, 4.766, 12.121], [9.562, 9.841, 6.454], [10.243, 7.086, 11.535], [8.583, 8.67, 5.846], [8.207, 3.187, 12.736], [8.914, 0.868, 12.622], [3.155, 3.699, 8.009], [9.185, 4.072, 5.749], [3.733, 5.264, 11.422], [2.128, 0.398, 9.981], [10.43, 9.667, 11.937], [7.488, 8.376, 9.676], [2.905, 9.26, 7.742], [3.586, 8.672, 10.116], [5.714, 3.269, 9.738], [2.409, 9.418, 9.31], [1.441, 1.63, 7.444], [7.373, 2.01, 5.928], [2.531, 6.176, 7.459], [7.741, 3.559, 6.38], [5.068, 5.57, 7.738], [2.299, 7.861, 5.518], [6.284, 1.317, 8.2], [0.696, 8.402, 11.327], [1.13, 2.843, 9.699], [8.616, 9.444, 10.204], [4.168, 6.75, 11.949], [7.032, 0.025, 11.858], [8.574, 0.166, 7.471], [5.62, 10.099, 11.163], [7.752, 3.458, 8.036], [3.623, 8.222, 11.664], [6.951, 2.51, 9.1], [4.99, 2.617, 11.066], [1.893, 3.471, 13.085], [7.122, 0.737, 6.944], [2.515, 6.272, 5.841], [0.587, 4.054, 7.464], [4.67, 9.313, 12.328], [4.89, 4.236, 11.784], [3.41, 5.537, 9.851], [2.121, 0.061, 5.54], [1.067, 1.28, 5.876], [8.616, 7.12, 11.983], [4.037, 5.784, 5.364], [10.129, 0.573, 5.541], [1.087, 8.557, 9.749], [3.575, 5.255, 8.293], [0.416, 9.106, 6.966], [6.001, 2.173, 12.32], [7.108, 8.424, 6.545], [8.371, 5.879, 12.894], [5.492, 5.781, 6.178], [1.964, 9.177, 6.415], [3.383, 2.638, 10.798], [4.953, 0.896, 10.563], [1.657, 3.068, 8.181], [7.347, 8.009, 8.104], [2.012, 1.854, 10.688], [7.817, 7.03, 10.545], [6.373, 9.893, 6.385], [2.088, 8.301, 12.213], [1.367, 2.116, 12.161], [8.747, 9.909, 11.823], [0.985, 2.749, 5.166], [1.237, 5.369, 5.293], [7.927, 2.08, 10.348], [6.233, 7.219, 5.912], [6.572, 4.59, 5.852], [0.334, 4.105, 5.864], [6.054, 8.967, 10.096], [5.939, 9.34, 17.732], [2.398, 8.155, 21.643], [0.635, 3.222, 23.458], [4.147, 7.041, 21.929], [5.893, 5.635, 21.444], [9.275, 1.881, 17.863], [4.187, 1.587, 19.836], [7.651, 0.415, 23.394], [5.937, 0.179, 19.27], [4.143, 3.226, 23.456], [0.642, 0.412, 23.4], [4.141, 1.79, 21.931], [0.522, 4.201, 19.2], [0.647, 7.038, 21.936], [9.451, 5.43, 19.416], [7.639, 3.224, 23.454], [7.798, 4.346, 19.091], [0.534, 7.771, 15.896], [7.684, 9.6, 19.49], [0.665, 6.79, 19.778], [9.39, 4.374, 23.031], [2.728, 1.465, 17.698], [5.864, 5.521, 19.282], [2.386, 0.378, 21.446], [9.266, 0.436, 19.288], [0.145, 3.992, 16.351], [7.411, 2.865, 17.767], [2.389, 4.373, 23.031], [2.537, 0.296, 19.348], [5.891, 2.906, 21.636], [0.639, 7.845, 17.852], [4.14, 5.665, 23.397], [0.637, 1.788, 21.929], [4.154, 8.473, 23.458], [7.602, 8.112, 18.045], [9.342, 6.668, 17.862], [5.892, 4.375, 23.025], [7.647, 8.474, 23.456], [5.898, 8.158, 21.634], [4.129, 8.174, 18.012], [5.687, 4.141, 17.715], [9.39, 5.634, 21.45], [2.364, 5.348, 19.292], [0.616, 1.181, 15.98], [9.4, 9.626, 23.027], [9.401, 8.156, 21.642], [4.84, 6.029, 14.79], [2.03, 9.232, 18.291], [7.892, 8.192, 16.058], [0.652, 8.471, 23.463], [2.993, 3.023, 14.14], [4.182, 2.919, 18.274], [0.783, 2.638, 17.495], [7.642, 1.79, 21.925], [5.9, 9.623, 23.026], [7.597, 6.8, 19.804], [0.682, 1.226, 19.667], [5.895, 0.381, 21.444], [7.638, 5.667, 23.403], [7.647, 7.041, 21.93], [4.144, 0.415, 23.399], [2.388, 2.902, 21.646], [9.396, 0.381, 21.439], [2.384, 5.63, 21.448], [5.802, 1.574, 17.723], [4.122, 4.287, 19.726], [4.137, 6.788, 19.758], [4.202, 9.59, 19.509], [0.641, 5.663, 23.408], [2.399, 9.624, 23.031], [7.56, 1.6, 19.758], [9.389, 2.908, 21.637], [3.805, 8.654, 16.13], [0.493, 4.101, 13.566], [5.848, 3.972, 14.283], [5.757, 8.061, 14.872], [9.142, 5.825, 15.389], [9.667, 9.625, 15.446], [5.874, 6.88, 17.808], [2.438, 6.696, 17.793], [9.606, 2.505, 14.633], [9.794, 4.318, 11.45], [2.575, 3.986, 17.675], [2.859, 0.408, 15.313], [7.782, 3.377, 15.95], [2.519, 5.806, 15.344], [8.326, 8.551, 12.739], [9.724, 9.385, 18.009]]}, "run_times": ["melt and quench of 2 cells with the learned potential PET-MAD, 64 runs (160 atoms): 2,020 to 5,320 s each on 4 vCPUs (AMD EPYC, Intel Xeon).", "r²SCAN relaxation, 127 runs (160 atoms): 115 to 1,219 s each on 16 vCPUs (AMD EPYC, Intel Xeon).", "HSE06 single point, 4 runs (160 atoms): 393 to 486 s each on 16 vCPUs (AMD EPYC)."]}